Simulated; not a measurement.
{"formula": "Ca9CdO10", "space_group": "C2/m", "property": "point defect", "of": {"defect": "interstitial Ca"}, "method": {"name": "DD-RSH-CAM supercell at one k-point, with the atoms held where r²SCAN left them after a search in PBEsol, and corrected for its size", "program": "VASP 6.6.1, with our DFT code for the band gap and the permittivities, and pydefect 0.10.1 for the correction"}, "notes": ["Charges from +2 to 0 were calculated, in a supercell of 60 atoms whose images lie 9.6 Å apart. There, at one mean-value k-point, away from Γ, VASP relaxed seven defect structures with PBEsol, and then, with r²SCAN, the best at each charge that the defect held. A relaxation stops, often at its first step in the second functional, once it is predicted to gain under 4 meV more in the first or 8 meV in the second, and that gain is counted. One that runs out of steps may have up to 50 meV left. The size correction (after Kumagai and Oba) uses a static permittivity of 14.3.", "VASP then ran DD-RSH-CAM on four of the defect's structures and on the perfect cell, with the atoms held. Those are the states that were stable in r²SCAN or might become so, and the hybrid hasn't tested any other charge. The valence-band top is the perfect cell's highest level, moved by r²SCAN's step from its k-point to the true top, and the gap of 6.5 eV is DD-RSH-CAM's by our DFT code. DD-RSH-CAM's share of exact exchange falls from 100% at short range to 27% at long range, which is the inverse of the crystal's electronic permittivity, and is half way between at 0.3 Å.", "Only its likeliest places were calculated, so a lower one may have been missed. Only the nearest neighbours are listed, so longer bonds may be left out.", "In our tests on nine oxides of Zn, Cd or main-group metals, DD-RSH-CAM's gap was always wider than the measured one, by 0.7 eV on average. So this gap may be too wide, and levels may lie nearer one edge or both than is given.", "The remaining notes are on the crystal's structure and ground state.", "The gap in r²SCAN is typically 20 to 30% too narrow, by our tests."], "caution": "Some of these results are doubtful; see the notes after them.", "structure": {"cell": {"a": 5.859, "b": 16.909, "c": 5.859, "beta": 109.48}, "sites": [["Ca", "2a", 0, 0, 0], ["Ca", "4g", 0, 0.2006, 0], ["Ca", "4g", 0, 0.4008, 0], ["Ca", "4h", 0, 0.0994, 0.5], ["Ca", "4h", 0, 0.301, 0.5], ["Cd", "2d", 0, 0.5, 0.5], ["O", "4i", 0.2477, 0, 0.7522], ["O", "8j", 0.2481, 0.1006, 0.248], ["O", "8j", 0.2501, 0.1998, 0.75]], "relaxed_in": "r²SCAN", "starting_structure": "a guess, made by putting other elements into another crystal's structure, and relaxing or resizing it with learned potentials"}, "values": {"host_band_gap_eV": 6.5, "stable_charges": [2, 0], "further_charges_may_be_stable": true, "transition_levels": [{"charges": "+2/0", "above_valence_band_eV": 5.24, "below_conduction_band_eV": 1.26}]}, "ground_state": {"method": "r²SCAN", "program": "our DFT code", "energy_above_hull_meV_per_atom": 0, "magnetic_order": "none"}, "notes_on_the_results": {"notes": ["As the Fermi level rises through the gap, the defect's charge goes from +2 to 0. (+2/0) lies 5.24 eV above the valence-band top and 1.26 eV below the conduction-band bottom. It takes more than one electron at once (negative U), and there the charge +1 lies 0.22 eV higher. No negative state was found to be stable in the gap.", "Counting from the valence-band top, the study from r²SCAN's energies, in HSE06's gap of 5.1 eV, has (+2/+1) at 3.86 eV; (+1/0) unsettled at 4.61 eV. That puts (+2/+1) 1.23 eV below HSE06's conduction-band bottom. That study's energy at a charge of +1 isn't plain r²SCAN's, whose self-interaction tends to spread a carrier. The trapped electron's energy is taken from its orbital, as calculated in the same structure without that carrier. Not all of that study's levels are settled.", "At a charge of +2, it has 4 O at 2.12 Å and 4 Ca at 2.53 Å. At a charge of 0, it has 4 O at 2.06 to 2.19 Å, and one O atom has moved 0.8 Å off its site.", "With self-interaction taken out, the study in r²SCAN traps an electron 1.23 eV from the conduction-band bottom, at a charge of +1. Methods can differ by half an eV or more on such a carrier, even on one structure.", "No run was made at a negative charge, since the search stops where PBEsol shows no level of the defect's own for more electrons, so such a state isn't ruled out."], "on_the_method": {"known_error": "This sort of defect wasn't checked systematically, but donors' levels deeper than 0.1 eV were 0.4 eV from measured ones on average, and anion vacancies' 0.2 eV."}}, "run_times": {"this_property": ["Our DFT code, r²SCAN DFPT permittivity and Born charges with their ground state (20 atoms, 40 k-points, further k-points of its own for the field's response): 59 s on 16 vCPUs (Intel Xeon).", "Our DFT code, RPA@r²SCAN dielectric matrix at one q-point with its ground state (20 atoms, 3 k-points, 1,141 empty bands, 150 eV screening cutoff): 20 s on 16 vCPUs (AMD EPYC).", "Our DFT code, DD-RSH-CAM single point (20 atoms, 24 k-points): 95 s on 16 vCPUs (Intel Xeon).", "Our DFT code, DD-RSH-CAM's screened stand-in single point with band energies (20 atoms, 24 k-points, bands at 4 k-points): 2.8 min on 16 vCPUs (Intel Xeon).", "Our DFT code, r²SCAN single point (20 atoms, 40 k-points): 22 s on 4 vCPUs (Intel Xeon).", "Our DFT code, HSE06 single point with band energies (20 atoms, 24 k-points, bands at 4 k-points): 3.2 min on 16 vCPUs (Intel Xeon).", "Our DFT code, r²SCAN single point with band energies (20 atoms, 75 k-points, bands at 4 k-points): 43 s on 4 vCPUs (Intel Xeon).", "Our DFT code, r²SCAN DFPT Γ-point phonons, permittivity and Born charges with their ground state (20 atoms, 40 k-points, further k-points of its own for the field's response): 29 s on 16 vCPUs (AMD EPYC).", "pydefect, finite-size charge corrections, 14 runs: 1 to 5 s each on 4 vCPUs (AMD EPYC), summing to 45 s.", "Its runs, timed or not, include those on the perfect crystal, and the semilocal search for the defect's structures."]}}